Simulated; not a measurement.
{"formula": "Sc2Zn3Al3", "space_group": "Pmmm", "property": "Bader charges", "method": {"name": "r²SCAN, with Bader's analysis of the density", "program": "our DFT code", "known_error": "In our tests on over 100 crystals, our DFT code's and VASP's mean charges of an element differed by 0.01 e in the median, and by about 0.3 e at most, in perchlorates, where our DFT code's match a calculation with all the electrons."}, "notes": ["Sites are numbered by element in the order of the structure's list, and are given only where an element's atoms differ by 0.05 e or more.", "A Bader charge is not an oxidation state: in a salt it's usually smaller, and in an alloy it also counts how the atoms share the space.", "Our own script averages the atoms' charges, and gives any maximum of the density on a bond between two like atoms of a non-metal or metalloid to those atoms.", "Electrons between the atoms, as in an electride, count as an atom's unless the density has a maximum there."], "values": {"mean_charges_e": {"Sc": 1.37, "Zn": -0.71, "Al": -0.2}, "charges_of_unlike_sites_e": {"Zn1": -0.64, "Zn2": -0.74, "Al1": -0.07, "Al2": -0.27, "Al3": -0.28}, "mean_basin_volumes_Å3": {"Sc": 11.4, "Zn": 18.8, "Al": 18.0}}, "structure": {"cell": {"a": 4.063, "b": 4.048, "c": 8.109}, "sites": [["Sc", "2q", 0, 0, 0.2491], ["Zn", "1e", 0, 0.5, 0], ["Zn", "2t", 0.5, 0.5, 0.2498], ["Al", "1b", 0.5, 0, 0], ["Al", "1d", 0.5, 0, 0.5], ["Al", "1g", 0, 0.5, 0.5]], "relaxed_in": "r²SCAN", "starting_structure": "a calculated one from the Alexandria database"}, "ground_state": {"method": "r²SCAN", "program": "our DFT code", "energy_above_hull_meV_per_atom": 27, "magnetic_order": "none"}, "run_times": {"this_property": ["Our DFT code, r²SCAN single point with Bader charges (8 atoms, 648 k-points): 30 s on 4 vCPUs (AMD EPYC)."]}}